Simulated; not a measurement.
{"material": "amorphous Al₀.₈Si₀.₂O₁.₆ on SiGe₃", "family": "amorphous insulators on silicon, germanium and other cubic channels", "design": {"channel": "SiGe3", "host": "Al", "guest": "Si", "share": 0.2, "nitrogen": 0}, "what": "one periodic stack of amorphous Al₀.₈Si₀.₂O₁.₆ and SiGe₃(001), with two interfaces", "formula": "Al44Ge64O104Si35", "method": "A stack is periodic, with two abrupt interfaces on SiGe₃(001), and has no native oxide, interlayer, hydrogen or fixed charge. The insulator has just enough extra anions to take the electrons of the faces' cut bonds. The channel is an unstrained, ordered cell of eight atoms, and not a random alloy. The insulator was melted and quenched between the faces by the learned potential PET-MAD, with every mass set to 25 u, under restraints that keep the channel whole, its back bonds free of anions, the anions apart and the film unpolarised. Then r²SCAN relaxed it for up to about eight steps at one k-point, with the channel's inner planes held, and lined up the two sides by the potentials at their atoms. The insulator's edges are medians over 6 cells of the glass alone, which PET-MAD quenched and r²SCAN relaxed. They are from PBE0 with 1/ε∞ of exact exchange, in one snapshot of PET-MAD's zero-point and 300 K vibrations. The channel's edges are HSE06's at r²SCAN's lattice, with the valence edge raised as spin–orbit coupling raises r²SCAN's. The code is our DFT code, but for the channel's lattice and spin–orbit shift and the glass's ε∞, which are VASP's.", "check_against_measurements": {"summary": "This method failed its check, against internal photoemission from one group on 12 channels and photoemission from seven groups on silicon. Between channels, a change in the insulator's conduction edge over the channel's valence edge was 0.68 eV off (root mean square), where 0.5 was allowed and predicting no change gives 0.70. A change of insulator was 0.69 eV off for electrons, against 0.64, and 0.87 for holes, against 0.92. Without silica, both were about twice as far off as predicting no change. Against internal photoemission, the conduction edges of insulators other than silica lay 0.5 eV too low on silicon, on average, and 0.5 eV too high on germanium. Barriers for holes were 0.7 eV too high on average, and Al₂O₃'s and HfO₂'s on silicon 0.9 to 2.3 eV too high. Nine of the alloy channels weren't compared, SiGe among them. The channel's gap, which the barrier for electrons subtracts, is unchecked, as are the density, the permittivity and the bonds.", "properties": {}}, "caveats": ["The potential feels no long-range field, and it sets where the ions near the interface end up, and so the interface's dipole. Melting eight pairs again in r²SCAN moved their mean barriers by up to 0.7 eV, and the standard errors leave that out.", "A stack has a gap if r²SCAN gives it over 0.3 eV at its one k-point. The others are averaged in, and the mean is unsound if they are the majority.", "By our own rule, a cell is partly crystallised if its cations' strongest Bragg peak is over half a perfect crystal's. Glassy ones have 0.15 to 0.4 of it, and some lie between.", "The hybrid's gaps of these glasses can miss those of real films by about 2 eV either way. Silica's is 9.9 eV against a measured 8.9 (Afanas'ev and Stesmans, 2000)."], "this_stack": {"electron_barrier_ev": 3.157, "hole_barrier_ev": 3.558, "r2scan_gap_at_one_k_point_ev": 0.57}, "mean_of_all_stacks": {"electron_barrier_ev": 2.854, "hole_barrier_ev": 3.862, "percent_with_a_gap": 100.0}, "partly_crystallised": false, "strongest_bragg_peak_of_the_cations": 0.293, "mean_atom_of_the_channel_faces": {"bonds_to_insulator_anions": 2.062, "bonds_to_insulator_cations": 0.125, "bonds_along_the_face": 0.0, "share_with_under_four_bonds": 0.062}, "largest_force_left_ev_angstrom": 0.074, "quench_ps": 13.8, "structure_from_learned_potential": {"lattice_angstrom": [[11.229, 0.0, 0.0], [0.0, 11.229, 0.0], [0.0, 0.0, 31.932]], "sites_fractional": [["Ge", 0.9852, 0.9963, 0.4362], ["Ge", 0.2675, 0.2722, 0.4385], ["Ge", 0.9988, 0.4732, 0.4545], ["Ge", 0.2753, 0.7635, 0.4322], ["Ge", 0.4881, 0.9992, 0.4319], ["Ge", 0.7358, 0.2278, 0.4272], ["Ge", 0.4857, 0.4842, 0.4431], ["Ge", 0.7829, 0.7701, 0.4386], ["Ge", 0.3644, 0.1284, 0.392], ["Ge", 0.3786, 0.6133, 0.393], ["Ge", 0.8776, 0.118, 0.3865], ["Ge", 0.8891, 0.6118, 0.3992], ["Si", 0.1222, 0.3775, 0.3964], ["Si", 0.1265, 0.8795, 0.3955], ["Si", 0.6284, 0.3888, 0.3956], ["Si", 0.6276, 0.8726, 0.3957], ["Si", 0.2456, 0.9988, 0.3512], ["Si", 0.2443, 0.4963, 0.352], ["Si", 0.7443, 0.9929, 0.35], ["Si", 0.754, 0.5045, 0.3529], ["Ge", 0.0058, 0.2546, 0.3508], ["Ge", 0.0016, 0.7501, 0.3534], ["Ge", 0.503, 0.256, 0.3528], ["Ge", 0.5035, 0.748, 0.3523], ["Ge", 0.1264, 0.1236, 0.3077], ["Ge", 0.3736, 0.3764, 0.3077], ["Ge", 0.1264, 0.6236, 0.3077], ["Ge", 0.3736, 0.8764, 0.3077], ["Ge", 0.6264, 0.1236, 0.3077], ["Ge", 0.8736, 0.3764, 0.3077], ["Ge", 0.6264, 0.6236, 0.3077], ["Ge", 0.8736, 0.8764, 0.3077], ["Ge", 0.0014, 0.9986, 0.2628], ["Ge", 0.2486, 0.2514, 0.2628], ["Ge", 0.0014, 0.4986, 0.2628], ["Ge", 0.2486, 0.7514, 0.2628], ["Ge", 0.5014, 0.9986, 0.2628], ["Ge", 0.7486, 0.2514, 0.2628], ["Ge", 0.5014, 0.4986, 0.2628], ["Ge", 0.7486, 0.7514, 0.2628], ["Ge", 0.3736, 0.1236, 0.2188], ["Ge", 0.3736, 0.6236, 0.2188], ["Ge", 0.8736, 0.1236, 0.2188], ["Ge", 0.8736, 0.6236, 0.2188], ["Si", 0.1264, 0.3764, 0.2188], ["Si", 0.1264, 0.8764, 0.2188], ["Si", 0.6264, 0.3764, 0.2188], ["Si", 0.6264, 0.8764, 0.2188], ["Si", 0.2486, 0.9986, 0.1758], ["Si", 0.2486, 0.4986, 0.1758], ["Si", 0.7486, 0.9986, 0.1758], ["Si", 0.7486, 0.4986, 0.1758], ["Ge", 0.0014, 0.2514, 0.1758], ["Ge", 0.0014, 0.7514, 0.1758], ["Ge", 0.5014, 0.2514, 0.1758], ["Ge", 0.5014, 0.7514, 0.1758], ["Ge", 0.1264, 0.1236, 0.1319], ["Ge", 0.3736, 0.3764, 0.1319], ["Ge", 0.1264, 0.6236, 0.1319], ["Ge", 0.3736, 0.8764, 0.1319], ["Ge", 0.6264, 0.1236, 0.1319], ["Ge", 0.8736, 0.3764, 0.1319], ["Ge", 0.6264, 0.6236, 0.1319], ["Ge", 0.8736, 0.8764, 0.1319], ["Ge", 0.0058, 0.995, 0.0845], ["Ge", 0.2529, 0.2488, 0.0838], ["Ge", 0.0039, 0.4961, 0.0882], ["Ge", 0.2487, 0.7515, 0.0856], ["Ge", 0.4954, 0.0054, 0.0856], ["Ge", 0.7482, 0.2559, 0.0869], ["Ge", 0.5034, 0.4975, 0.0845], ["Ge", 0.7526, 0.7503, 0.0867], ["Ge", 0.3679, 0.1211, 0.0338], ["Ge", 0.3733, 0.6228, 0.0421], ["Ge", 0.8766, 0.1271, 0.0451], ["Ge", 0.8744, 0.6132, 0.0446], ["Si", 0.1327, 0.3829, 0.0432], ["Si", 0.1307, 0.8737, 0.0374], ["Si", 0.6372, 0.3829, 0.0392], ["Si", 0.6356, 0.888, 0.0471], ["Si", 0.2789, 0.9554, 0.9887], ["Si", 0.23, 0.5222, 0.9977], ["Si", 0.7337, 0.0288, 0.0029], ["Si", 0.7923, 0.4751, 0.9945], ["Ge", 0.9995, 0.2594, 0.0016], ["Ge", 0.015, 0.7177, 0.0001], ["Ge", 0.53, 0.2375, 0.9963], ["Ge", 0.5049, 0.7664, 0.0073], ["O", 0.7121, 0.5568, 0.5421], ["O", 0.5184, 0.4839, 0.743], ["O", 0.6194, 0.186, 0.5438], ["O", 0.2814, 0.2018, 0.8194], ["Al", 0.1857, 0.087, 0.65], ["Al", 0.0281, 0.7873, 0.8653], ["Si", 0.2871, 0.8646, 0.8987], ["O", 0.3166, 0.4479, 0.7992], ["Al", 0.7838, 0.2601, 0.8536], ["O", 0.6176, 0.1246, 0.4394], ["O", 0.8927, 0.6769, 0.5634], ["Si", 0.3478, 0.7021, 0.713], ["O", 0.7269, 0.6226, 0.7101], ["O", 0.5097, 0.3105, 0.9474], ["O", 0.3572, 0.3385, 0.6996], ["Al", 0.031, 0.6856, 0.5862], ["O", 0.7147, 0.0487, 0.6158], ["O", 0.1089, 0.431, 0.6936], ["Al", 0.4089, 0.4164, 0.9269], ["O", 0.3113, 0.5123, 0.5378], ["O", 0.8066, 0.9657, 0.9666], ["O", 0.9877, 0.3361, 0.4887], ["Si", 0.2355, 0.3448, 0.6756], ["Al", 0.613, 0.5067, 0.8682], ["O", 0.0041, 0.0802, 0.4816], ["Al", 0.1035, 0.4381, 0.6082], ["O", 0.3861, 0.191, 0.5392], ["Al", 0.1839, 0.8537, 0.5573], ["O", 0.7631, 0.5527, 0.8675], ["O", 0.8688, 0.8592, 0.6501], ["Al", 0.6744, 0.8438, 0.5305], ["O", 0.267, 0.0668, 0.5956], ["O", 0.9775, 0.6232, 0.7107], ["O", 0.0805, 0.0186, 0.8339], ["O", 0.1279, 0.6153, 0.9822], ["Si", 0.4939, 0.2429, 0.5646], ["O", 0.3779, 0.879, 0.4483], ["O", 0.0298, 0.0765, 0.6204], ["O", 0.3689, 0.9484, 0.8675], ["O", 0.6594, 0.0106, 0.7678], ["Si", 0.3977, 0.0459, 0.6214], ["O", 0.2349, 0.9722, 0.5209], ["Al", 0.192, 0.9142, 0.7217], ["O", 0.991, 0.8035, 0.8125], ["Al", 0.9857, 0.3121, 0.6836], ["O", 0.8994, 0.5576, 0.488], ["O", 0.1415, 0.5003, 0.4793], ["O", 0.4944, 0.1649, 0.6105], ["O", 0.7581, 0.7437, 0.4974], ["O", 0.7642, 0.2154, 0.8001], ["O", 0.9334, 0.2212, 0.722], ["O", 0.9617, 0.6405, 0.8741], ["Al", 0.7766, 0.9194, 0.7792], ["O", 0.9959, 0.3269, 0.6254], ["O", 0.9219, 0.5855, 0.7836], ["Al", 0.3774, 0.8795, 0.5069], ["O", 0.2957, 0.4581, 0.9596], ["O", 0.7656, 0.7767, 0.9022], ["O", 0.854, 0.4219, 0.6856], ["Al", 0.8378, 0.6324, 0.9112], ["O", 0.3718, 0.6699, 0.7612], ["O", 0.3992, 0.8814, 0.995], ["O", 0.7196, 0.994, 0.5262], ["O", 0.8816, 0.8861, 0.452], ["O", 0.2421, 0.9505, 0.9398], ["O", 0.933, 0.7402, 0.9522], ["Al", 0.4739, 0.7925, 0.5801], ["Al", 0.0021, 0.203, 0.5913], ["O", 0.3197, 0.8406, 0.7085], ["O", 0.4914, 0.0195, 0.4883], ["Al", 0.5765, 0.5677, 0.7007], ["O", 0.1433, 0.3948, 0.8535], ["O", 0.0817, 0.8253, 0.745], ["O", 0.8845, 0.3658, 0.9885], ["O", 0.7405, 0.8231, 0.8206], ["Al", 0.6286, 0.1021, 0.4951], ["Al", 0.9768, 0.0664, 0.8738], ["O", 0.0831, 0.4676, 0.5565], ["O", 0.9614, 0.9166, 0.8937], ["O", 0.7727, 0.2059, 0.4822], ["Al", 0.4221, 0.5414, 0.7843], ["O", 0.648, 0.3331, 0.8709], ["Si", 0.7354, 0.414, 0.6534], ["Al", 0.6341, 0.1705, 0.6439], ["Al", 0.4978, 0.6858, 0.9158], ["Si", 0.095, 0.5794, 0.6848], ["O", 0.6087, 0.4204, 0.6797], ["O", 0.8337, 0.1269, 0.8733], ["O", 0.6418, 0.1277, 0.9856], ["O", 0.4577, 0.6535, 0.6843], ["O", 0.7309, 0.538, 0.6277], ["O", 0.2409, 0.3979, 0.6289], ["Al", 0.8929, 0.5364, 0.8358], ["O", 0.3301, 0.8086, 0.5609], ["O", 0.5735, 0.7201, 0.9617], ["O", 0.6012, 0.9247, 0.8772], ["Al", 0.7449, 0.1074, 0.5657], ["Al", 0.5078, 0.3093, 0.7125], ["O", 0.2206, 0.6359, 0.695], ["O", 0.6523, 0.8307, 0.6719], ["O", 0.5097, 0.3819, 0.5682], ["Al", 0.0075, 0.9283, 0.6393], ["Si", 0.8243, 0.6232, 0.5231], ["O", 0.3924, 0.3369, 0.8796], ["O", 0.3644, 0.7563, 0.9165], ["O", 0.9076, 0.3742, 0.8501], ["Al", 0.1639, 0.1242, 0.8038], ["O", 0.1217, 0.9591, 0.675], ["O", 0.0299, 0.2285, 0.8039], ["Al", 0.1293, 0.3608, 0.5186], ["O", 0.2758, 0.7256, 0.4857], ["Al", 0.6177, 0.4114, 0.7796], ["O", 0.5113, 0.6345, 0.5812], ["Al", 0.6197, 0.143, 0.7894], ["Si", 0.6708, 0.8065, 0.863], ["Al", 0.4628, 0.515, 0.5438], ["O", 0.7779, 0.5424, 0.951], ["O", 0.5211, 0.5383, 0.4917], ["O", 0.2135, 0.2443, 0.4895], ["O", 0.0736, 0.8396, 0.5993], ["O", 0.3971, 0.3555, 0.4503], ["Al", 0.921, 0.1984, 0.5009], ["O", 0.9059, 0.0162, 0.7775], ["Si", 0.4944, 0.0198, 0.873], ["Al", 0.2101, 0.6047, 0.5152], ["O", 0.7619, 0.4383, 0.7687], ["Al", 0.7187, 0.8917, 0.6294], ["O", 0.5719, 0.1832, 0.6907], ["O", 0.4769, 0.9307, 0.6092], ["O", 0.1193, 0.2272, 0.5554], ["Al", 0.0436, 0.9366, 0.787], ["O", 0.5541, 0.2723, 0.7661], ["O", 0.3382, 0.0659, 0.6662], ["O", 0.8826, 0.1752, 0.5557], ["Al", 0.9003, 0.1758, 0.7719], ["O", 0.4889, 0.1067, 0.9125], ["O", 0.1234, 0.7091, 0.5426], ["O", 0.8395, 0.8091, 0.7437], ["O", 0.7307, 0.2869, 0.6286], ["Al", 0.2433, 0.1295, 0.539], ["O", 0.1511, 0.225, 0.6758], ["O", 0.0499, 0.201, 0.8867], ["O", 0.5221, 0.8249, 0.5262], ["Al", 0.5205, 0.2415, 0.8871], ["Al", 0.8414, 0.5253, 0.7341], ["O", 0.175, 0.8098, 0.8758], ["O", 0.683, 0.7944, 0.5848], ["Al", 0.8619, 0.8692, 0.9315], ["O", 0.5056, 0.5284, 0.9099], ["O", 0.1638, 0.0253, 0.7608], ["Al", 0.7734, 0.7716, 0.6966], ["Si", 0.0391, 0.3011, 0.8511], ["O", 0.0655, 0.5864, 0.6319], ["O", 0.537, 0.1259, 0.8386], ["Al", 0.6679, 0.6218, 0.5889], ["Al", 0.2863, 0.3463, 0.8366], ["O", 0.5776, 0.6971, 0.868], ["Al", 0.971, 0.7259, 0.7628], ["O", 0.5502, 0.5018, 0.8183]]}, "structure_after_r2scan": {"lattice_angstrom": [[11.229, 0.0, 0.0], [0.0, 11.229, 0.0], [0.0, 0.0, 31.932]], "sites_fractional": [["Ge", 0.9803, 0.9972, 0.4361], ["Ge", 0.2678, 0.2714, 0.4391], ["Ge", 0.9964, 0.4731, 0.4536], ["Ge", 0.2566, 0.7648, 0.4367], ["Ge", 0.4792, 0.9897, 0.4338], ["Ge", 0.7249, 0.2247, 0.4263], ["Ge", 0.4823, 0.4805, 0.4437], ["Ge", 0.7796, 0.7702, 0.4395], ["Ge", 0.3608, 0.1235, 0.3935], ["Ge", 0.3684, 0.6165, 0.3975], ["Ge", 0.8728, 0.1194, 0.3872], ["Ge", 0.8811, 0.6099, 0.4003], ["Si", 0.1217, 0.3757, 0.3971], ["Si", 0.126, 0.8846, 0.3956], ["Si", 0.6216, 0.3871, 0.3951], ["Si", 0.6232, 0.8696, 0.3974], ["Si", 0.2445, 0.9986, 0.3501], ["Si", 0.2438, 0.4968, 0.3526], ["Si", 0.7416, 0.9913, 0.3504], ["Si", 0.7507, 0.5015, 0.3523], ["Ge", 0.0052, 0.2534, 0.3506], ["Ge", 0.0004, 0.7496, 0.3543], ["Ge", 0.4996, 0.2514, 0.3527], ["Ge", 0.4989, 0.7438, 0.3536], ["Ge", 0.1264, 0.1236, 0.3077], ["Ge", 0.3736, 0.3764, 0.3077], ["Ge", 0.1264, 0.6236, 0.3077], ["Ge", 0.3736, 0.8764, 0.3077], ["Ge", 0.6264, 0.1236, 0.3077], ["Ge", 0.8736, 0.3764, 0.3077], ["Ge", 0.6264, 0.6236, 0.3077], ["Ge", 0.8736, 0.8764, 0.3077], ["Ge", 0.0014, 0.9986, 0.2628], ["Ge", 0.2486, 0.2514, 0.2628], ["Ge", 0.0014, 0.4986, 0.2628], ["Ge", 0.2486, 0.7514, 0.2628], ["Ge", 0.5014, 0.9986, 0.2628], ["Ge", 0.7486, 0.2514, 0.2628], ["Ge", 0.5014, 0.4986, 0.2628], ["Ge", 0.7486, 0.7514, 0.2628], ["Ge", 0.3736, 0.1236, 0.2188], ["Ge", 0.3736, 0.6236, 0.2188], ["Ge", 0.8736, 0.1236, 0.2188], ["Ge", 0.8736, 0.6236, 0.2188], ["Si", 0.1264, 0.3764, 0.2188], ["Si", 0.1264, 0.8764, 0.2188], ["Si", 0.6264, 0.3764, 0.2188], ["Si", 0.6264, 0.8764, 0.2188], ["Si", 0.2486, 0.9986, 0.1758], ["Si", 0.2486, 0.4986, 0.1758], ["Si", 0.7486, 0.9986, 0.1758], ["Si", 0.7486, 0.4986, 0.1758], ["Ge", 0.0014, 0.2514, 0.1758], ["Ge", 0.0014, 0.7514, 0.1758], ["Ge", 0.5014, 0.2514, 0.1758], ["Ge", 0.5014, 0.7514, 0.1758], ["Ge", 0.1264, 0.1236, 0.1319], ["Ge", 0.3736, 0.3764, 0.1319], ["Ge", 0.1264, 0.6236, 0.1319], ["Ge", 0.3736, 0.8764, 0.1319], ["Ge", 0.6264, 0.1236, 0.1319], ["Ge", 0.8736, 0.3764, 0.1319], ["Ge", 0.6264, 0.6236, 0.1319], ["Ge", 0.8736, 0.8764, 0.1319], ["Ge", 0.0073, 0.9932, 0.0858], ["Ge", 0.254, 0.2469, 0.0848], ["Ge", 0.9998, 0.4991, 0.0888], ["Ge", 0.2475, 0.7516, 0.086], ["Ge", 0.4935, 0.0062, 0.0857], ["Ge", 0.7462, 0.2585, 0.0873], ["Ge", 0.502, 0.4978, 0.0854], ["Ge", 0.7513, 0.7515, 0.0878], ["Ge", 0.3657, 0.121, 0.0333], ["Ge", 0.3717, 0.6224, 0.0426], ["Ge", 0.8689, 0.1165, 0.047], ["Ge", 0.871, 0.6169, 0.0447], ["Si", 0.1372, 0.3866, 0.0454], ["Si", 0.1286, 0.8728, 0.0374], ["Si", 0.632, 0.3825, 0.0392], ["Si", 0.6314, 0.8849, 0.0477], ["Si", 0.2775, 0.9544, 0.9903], ["Si", 0.2284, 0.5243, 0.9985], ["Si", 0.7259, 0.0241, 0.0031], ["Si", 0.784, 0.479, 0.9968], ["Ge", 0.9784, 0.2761, 0.0165], ["Ge", 0.0134, 0.7184, 0.0009], ["Ge", 0.5268, 0.2362, 0.9974], ["Ge", 0.5018, 0.7652, 0.0078], ["O", 0.7195, 0.5603, 0.5444], ["O", 0.5126, 0.4798, 0.7445], ["O", 0.609, 0.1896, 0.5451], ["O", 0.274, 0.203, 0.8207], ["Al", 0.1811, 0.0944, 0.6516], ["Al", 0.0234, 0.7853, 0.8662], ["Si", 0.2815, 0.8619, 0.9006], ["O", 0.309, 0.4524, 0.8024], ["Al", 0.7769, 0.2569, 0.8548], ["O", 0.6121, 0.1158, 0.4392], ["O", 0.8949, 0.6847, 0.5659], ["Si", 0.3427, 0.7042, 0.7158], ["O", 0.7183, 0.6222, 0.7131], ["O", 0.5053, 0.3084, 0.9483], ["O", 0.3503, 0.3413, 0.7027], ["Al", 0.0263, 0.7016, 0.5925], ["O", 0.7084, 0.0532, 0.6174], ["O", 0.1034, 0.4347, 0.6961], ["Al", 0.4044, 0.4143, 0.9279], ["O", 0.3283, 0.5432, 0.5309], ["O", 0.8041, 0.9649, 0.9674], ["O", 0.9741, 0.3351, 0.4883], ["Si", 0.2296, 0.3504, 0.678], ["Al", 0.6079, 0.506, 0.8694], ["O", 0.9884, 0.0786, 0.4828], ["Al", 0.1049, 0.4452, 0.608], ["O", 0.3756, 0.2008, 0.5418], ["Al", 0.1825, 0.8492, 0.5551], ["O", 0.7581, 0.5503, 0.8692], ["O", 0.87, 0.8644, 0.6512], ["Al", 0.6812, 0.851, 0.5323], ["O", 0.2602, 0.0796, 0.5982], ["O", 0.9709, 0.6249, 0.7128], ["O", 0.0757, 0.0179, 0.8348], ["O", 0.1248, 0.6148, 0.9831], ["Si", 0.4863, 0.2513, 0.566], ["O", 0.3723, 0.8657, 0.4571], ["O", 0.0204, 0.0891, 0.6237], ["O", 0.362, 0.9459, 0.869], ["O", 0.6502, 0.0073, 0.7692], ["Si", 0.3906, 0.0537, 0.6233], ["O", 0.2312, 0.9803, 0.5232], ["Al", 0.1855, 0.9166, 0.7228], ["O", 0.9857, 0.8038, 0.8137], ["Al", 0.982, 0.3149, 0.6842], ["O", 0.9149, 0.5682, 0.4914], ["O", 0.1407, 0.4829, 0.4792], ["O", 0.4885, 0.172, 0.6121], ["O", 0.7605, 0.7474, 0.4993], ["O", 0.7571, 0.2124, 0.8013], ["O", 0.9284, 0.2241, 0.7229], ["O", 0.9565, 0.6389, 0.8754], ["Al", 0.7697, 0.9201, 0.7809], ["O", 0.9938, 0.3368, 0.6253], ["O", 0.9147, 0.5855, 0.7854], ["Al", 0.3858, 0.9083, 0.5119], ["O", 0.2919, 0.4571, 0.9607], ["O", 0.7601, 0.7753, 0.9038], ["O", 0.8489, 0.4238, 0.6872], ["Al", 0.8328, 0.6312, 0.9125], ["O", 0.3708, 0.6705, 0.7638], ["O", 0.3985, 0.8819, 0.9958], ["O", 0.7173, 0.0029, 0.5265], ["O", 0.8881, 0.877, 0.4513], ["O", 0.2373, 0.9475, 0.9416], ["O", 0.9286, 0.7383, 0.9533], ["Al", 0.4714, 0.7982, 0.58], ["Al", 0.9923, 0.2099, 0.592], ["O", 0.3149, 0.8429, 0.712], ["O", 0.4801, 0.0308, 0.4899], ["Al", 0.5688, 0.5672, 0.7025], ["O", 0.1357, 0.3934, 0.8559], ["O", 0.0744, 0.8271, 0.7458], ["O", 0.8788, 0.369, 0.9897], ["O", 0.7348, 0.8252, 0.8228], ["Al", 0.6224, 0.1086, 0.4954], ["Al", 0.9709, 0.064, 0.8743], ["O", 0.1049, 0.4647, 0.5549], ["O", 0.9575, 0.9145, 0.8947], ["O", 0.7585, 0.2107, 0.4823], ["Al", 0.4178, 0.54, 0.7862], ["O", 0.6415, 0.3301, 0.8721], ["Si", 0.7313, 0.4187, 0.6546], ["Al", 0.6287, 0.1762, 0.6453], ["Al", 0.493, 0.6836, 0.9168], ["Si", 0.0893, 0.5823, 0.6872], ["O", 0.6033, 0.4234, 0.6802], ["O", 0.8276, 0.124, 0.8745], ["O", 0.6384, 0.1264, 0.9862], ["O", 0.4511, 0.6545, 0.6867], ["O", 0.7304, 0.5441, 0.6298], ["O", 0.2379, 0.4054, 0.6317], ["Al", 0.8876, 0.5342, 0.8374], ["O", 0.3328, 0.8158, 0.5566], ["O", 0.5702, 0.7171, 0.9624], ["O", 0.5937, 0.9224, 0.8801], ["Al", 0.7354, 0.1134, 0.567], ["Al", 0.5016, 0.3117, 0.7145], ["O", 0.2146, 0.6384, 0.6984], ["O", 0.6506, 0.8321, 0.672], ["O", 0.5048, 0.39, 0.5696], ["Al", 0.0042, 0.9393, 0.6398], ["Si", 0.8304, 0.6288, 0.525], ["O", 0.3856, 0.3346, 0.8811], ["O", 0.3602, 0.7547, 0.9188], ["O", 0.9004, 0.3718, 0.8517], ["Al", 0.1574, 0.1248, 0.8048], ["O", 0.1193, 0.9635, 0.6756], ["O", 0.0226, 0.2278, 0.8056], ["Al", 0.1181, 0.3511, 0.5159], ["O", 0.1897, 0.721, 0.4825], ["Al", 0.6133, 0.4082, 0.7814], ["O", 0.5181, 0.644, 0.5812], ["Al", 0.6121, 0.1401, 0.7905], ["Si", 0.6649, 0.8059, 0.8649], ["Al", 0.4733, 0.5243, 0.5418], ["O", 0.7719, 0.5424, 0.9525], ["O", 0.5416, 0.5283, 0.4906], ["O", 0.2066, 0.2366, 0.4891], ["O", 0.0696, 0.8566, 0.5982], ["O", 0.3991, 0.3483, 0.4537], ["Al", 0.9064, 0.1987, 0.5011], ["O", 0.8989, 0.0171, 0.7787], ["Si", 0.4872, 0.0174, 0.8747], ["Al", 0.1909, 0.5922, 0.5184], ["O", 0.7572, 0.4349, 0.7703], ["Al", 0.7223, 0.8963, 0.6311], ["O", 0.5687, 0.1872, 0.6925], ["O", 0.4648, 0.9358, 0.6101], ["O", 0.1066, 0.226, 0.5549], ["Al", 0.0374, 0.937, 0.7878], ["O", 0.5469, 0.2706, 0.7683], ["O", 0.3336, 0.0728, 0.6685], ["O", 0.8722, 0.1819, 0.5567], ["Al", 0.8938, 0.1768, 0.7727], ["O", 0.4808, 0.105, 0.9141], ["O", 0.1345, 0.697, 0.5548], ["O", 0.8318, 0.8093, 0.7456], ["O", 0.7268, 0.2913, 0.6297], ["Al", 0.2348, 0.1346, 0.5404], ["O", 0.1443, 0.2312, 0.6775], ["O", 0.0429, 0.1984, 0.8884], ["O", 0.5289, 0.8416, 0.5292], ["Al", 0.5135, 0.2391, 0.8881], ["Al", 0.8352, 0.5247, 0.7362], ["O", 0.1698, 0.805, 0.8779], ["O", 0.6923, 0.8017, 0.5862], ["Al", 0.8583, 0.8673, 0.9324], ["O", 0.501, 0.5264, 0.9112], ["O", 0.1571, 0.0274, 0.7617], ["Al", 0.7643, 0.7698, 0.6992], ["Si", 0.0321, 0.2992, 0.8529], ["O", 0.0612, 0.5912, 0.6344], ["O", 0.5306, 0.1227, 0.8403], ["Al", 0.674, 0.6305, 0.5902], ["Al", 0.2788, 0.347, 0.8384], ["O", 0.573, 0.6948, 0.8691], ["Al", 0.9645, 0.7261, 0.7641], ["O", 0.5459, 0.5001, 0.8196]]}, "definitions": "The barrier for holes is the channel's valence edge less the insulator's, and that for electrons is the insulator's conduction edge less the channel's. By our own rule, the glass's valence edge passes over one filled level for every 20 anions, which in oxides usually puts it 0.2 to 0.7 eV under the highest, and with nitrogen can put it further. Its conduction edge passes over up to as many empty levels that are spread over fewer than ten atoms.", "run_times": ["r²SCAN and HSE06 on the channel's crystal in our DFT code (8 atoms): 227 s on 16 vCPUs (AMD EPYC).", "melt, quench and vibrations of the glass with PET-MAD, 6 runs (117 atoms): 1,820 to 1,961 s each on 4 vCPUs (AMD EPYC).", "r²SCAN relaxation of the glass in our DFT code, 6 runs (117 atoms): 81 to 266 s each on 16 vCPUs (AMD EPYC).", "levels of the glass in our DFT code, once with HSE06 and twice with dielectric-dependent PBE0, 6 runs (117 atoms): 115 to 319 s each on 16 vCPUs (AMD EPYC).", "melt and quench of the insulator on the channel with PET-MAD, 10 runs (247 atoms): 513 to 1,923 s each on 16 vCPUs (AMD EPYC, Intel Xeon).", "r²SCAN relaxation of the stack in our DFT code, 10 runs (247 atoms): 156 to 688 s each on 16 vCPUs (AMD EPYC, Intel Xeon)."]}